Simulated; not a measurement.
{"step": "dmap* → CH3N(CH2)CH2CH(CH3)O* + H*", "abbreviations": {"dmap": "1-dimethylamino-2-propoxide, C5H12NO"}, "face": "δ-Ni₂Si(100)", "about": "Part of a network of reactions for the thermal atomic layer deposition of Ni2Si on itself. The slab was cut from the crystal at rev-vdW-DF2's lattice (a = 5.016, b = 3.715, c = 7.040 Å), and is 6.9 Å thick, with its lowest 44% of atoms held and Ni outermost. In rev-vdW-DF2 it had the lowest surface energy, by only 1 to 3%, of 57 endings of 9 low-index faces that aren't polar, each in its smallest cell, at chemical potentials midway between those of the film's equilibria with its two neighbouring solids. In rev-vdW-DF2's tests of this slab with Cl, CO and an adatom, a finer k-mesh than the energies' moved an energy of adsorption by up to 0.007 eV (0.5%), a wider cell (where the site was the same) by 0.009 eV (0.7%), and more held layers by 0.07 eV (5.0%), where the percentages are of those energies' mean size. The film is taken to be this form of the crystal, though it may grow in another, or be amorphous.", "method": "Plane-wave PAW DFT in our DFT code. rev-vdW-DF2 made the structures and vibrations, from starts that learned potentials proposed, and r²SCAN+rVV10, optB88-vdW and RPBE are single points on those structures. optB88-vdW is close kin to rev-vdW-DF2, so their agreement shows little, and RPBE has no dispersion, so it binds large fragments too weakly. A star marks what is adsorbed. Each fragment is alone in its cell on a clean face, where a film that grows is crowded and rough. Energies are electronic, with no zero-point energy unless they say so. The slab is Ni48Si24, with its lowest 32 atoms held, in a cell of 1.05 nm² by 25 Å, with a dipole correction. Its k-mesh is 2×2 shifted for structures and 3×3 for energies, which are extrapolated from a Gaussian smearing of 0.2 eV. Each energy had a search for lower electronic states. rev-vdW-DF2's also tested for a magnet, and the other methods have spin only where it found one. Wavenumbers are with the slab held still, so by the reduced mass the stretch of a bond to one of its atoms is too low, by up to about half where that atom is much the lighter. Reactants and products are each at their lowest found, and apart, from runs that aren't among those timed here. Atoms count as bonded within 1.22 times the sum of their covalent radii plus 0.1 Å, and hollows of different stacking aren't told apart.", "search": "The learned potential PET-MAD began 18 scans and 40 guesses with the bonds half made, and refined the lowest, which it also tried at 24 other places. Another learned potential climbed from 32 copies of the lowest tops. DFT tried 3 of the lowest paths, and a lower one may exist. Moves between sites and conformers are taken to be faster than the step. One calculator jumped between all these structures, which is the likely cause of any warning on its trajectory's energy.", "known_errors": ["Against 15 barriers of small molecules on Ru, Rh, Ir and NiAl, derived from measurements (three are those of functionals that match molecular beams, one of them RPBE), the mean absolute error was 0.41 eV (46% of the mean size) in rev-vdW-DF2, 0.50 (55%) in r²SCAN+rVV10, 0.35 (39%) in optB88-vdW and 0.16 (18%) in RPBE. On average rev-vdW-DF2 put the 7 from the gas 0.56 eV (77%) too low, the 5 splittings on the surface 0.29 eV (31%) too low and the 3 recombinations 0.28 eV (22%) too high. In rev-vdW-DF2, 29 differences between them of over 0.2 eV (0.87 on average) were 58% off, and 86% had the right sign. So rev-vdW-DF2 missed our pass mark (0.2 eV and 25%, with differences under 50% off and 85% right in sign). RPBE met it. Trends between faces are barely tested. No measured case had a halogen, a precursor or a large ligand, or was on Mo or a silicide.", "A random 162 steps were searched again on PET-MAD alone, about three times as hard and from another seed. In rev-vdW-DF2 its top was over 0.1 eV lower (about 14% of a typical barrier) in 24, and that much higher in 11. Only 10 of the lower ones were converged saddles that lead to the products, and those were at most 0.5 eV lower.", "As a test of the program alone, VASP made r²SCAN+rVV10 single points on the same structures for 1099 steps of smaller fragments without spin. Its barriers differed from our DFT code's by a mean 0.004 eV (0.6% of their mean size), and by at most 0.03."], "outcome": "The top is a saddle that was converged on DFT's forces, with a negative curvature along its mode. DFT relaxations from its two sides gave the structures before and after it. Those could stop at 0.05 eV/Å, so either may be a shelf and no true minimum.", "top_above_the_reactants_eV": {"rev-vdW-DF2": 1.04, "r²SCAN+rVV10": 1.0, "optB88-vdW": 1.12, "RPBE": 1.17, "range": "0.17 eV, 16% of their mean size (0.12 eV without RPBE)"}, "reaction_energy_eV": {"rev-vdW-DF2": 0.41, "r²SCAN+rVV10": 0.38, "optB88-vdW": 0.51, "RPBE": 0.53, "range": "0.15 eV, 33% of their mean size (0.13 eV without RPBE)", "signs": "agree"}, "rates": {"about": "By transition-state theory, at kT/h over the highest in free energy of the top and the two sides, with no tunnelling, diffusion or count of equivalent paths. Where two fragments meet, a constant is per site, and is to be multiplied by both coverages. The adsorbate's atoms vibrate harmonically on a rigid slab, with imaginary modes and those under 50 cm⁻¹ raised to that, which understates the entropy of what is loosely bound.", "°C": [200, 300, 400], "forward": {"rev-vdW-DF2_zero_point_change_to_the_top_eV": -0.17, "rev-vdW-DF2_prefactor_over_the_top_at_300_°C_per_s": "4.9e+12", "log10_rate_constant_per_s": {"rev-vdW-DF2": [3.4, 5.0, 6.2], "r²SCAN+rVV10": [3.7, 5.3, 6.5], "optB88-vdW": [2.5, 4.3, 5.6], "RPBE": [1.9, 3.8, 5.2], "range": [1.8, 1.5, 1.3], "range_without_RPBE": [1.2, 1.0, 0.9]}}, "backward": {"rev-vdW-DF2_zero_point_change_to_the_top_eV": -0.02, "rev-vdW-DF2_prefactor_over_the_top_at_300_°C_per_s": "4.5e+12", "log10_rate_constant_per_s": {"rev-vdW-DF2": [6.2, 7.3, 8.1], "r²SCAN+rVV10": [6.2, 7.3, 8.2], "optB88-vdW": [6.3, 7.4, 8.2], "RPBE": [6.0, 7.2, 8.0], "range": [0.3, 0.2, 0.2], "range_without_RPBE": [0.1, 0.1, 0.1]}}}, "in_rev-vdW-DF2": {"apart": {"dmap*": "O to 1 Ni and 1 Si; N to 1 Ni", "CH3N(CH2)CH2CH(CH3)O*": "C to 1 Ni; N to 1 Ni; O to 1 Ni and 1 Si", "H*": "H to 2 Ni"}, "along_the_path": {"before": {"eV_against_the_top_on_the_structures_mesh": -1.1, "parting_C16–H18_Å": 1.1, "bonded": "O to 1 Ni and 1 Si; N to 1 Ni"}, "top": {"eV_against_the_top_on_the_structures_mesh": 0.0, "parting_C16–H18_Å": 1.73, "bonded": "O to 1 Ni and 1 Si; N to 1 Ni; C to 1 Ni; H to 1 Ni"}, "after": {"eV_against_the_top_on_the_structures_mesh": -0.25, "parting_C16–H18_Å": 2.48, "bonded": "O to 1 Ni and 1 Si; N to 1 Ni; C to 1 Ni; H to 1 Ni and 1 Si"}}, "at_the_top": {"bonds_to_the_slab_Å": {"O7–Si(s)": [1.72], "O7–Ni(s)": [2.16], "N11–Ni(s)": [2.07], "C16–Ni(s)": [2.07], "H18–Ni(s)": [1.49]}, "own_bonds_Å": {"C1–C5": 1.52, "C5–O7": 1.44, "C5–C8": 1.53, "C8–N11": 1.49, "N11–C12": 1.49, "N11–C16": 1.51}, "bader_charge_e": -0.94, "bader_charges_e": {"C1": 0.03, "C5": 0.47, "O7": -1.29, "C8": 0.3, "N11": -0.9, "C12": 0.28, "C16": 0.1}, "work_function_eV": {"clean": 4.95, "with_it": 3.79}, "d_band_centre_of_the_bonded_atoms_when_clean_eV": -1.43, "largest_move_of_a_slab_atom_Å": 0.34, "wavenumbers_cm-1": "840i 70 94 128 146 181 206 219 238 276 296 355 356 400 435 494 516 579 601 728 809 848 897 907 968 986 1052 1081 1104 1112 1140 1171 1211 1273 1280 1316 1350 1362 1393 1401 1425 1431 1434 1437 1441 1920 2876 2887 2891 2922 2939 2978 2994 3010 3011 3016 3033", "structure_Å": "C1 0.00 0.00 2.87; H2 -0.76 -0.59 2.33; H3 0.69 -0.70 3.37; H4 -0.51 0.61 3.63; C5 0.75 0.88 1.89; H6 0.04 1.59 1.41; O7 1.30 0.02 0.86; C8 1.89 1.62 2.59; H9 2.69 0.88 2.77; H10 1.52 1.97 3.57; N11 2.52 2.79 1.90; C12 3.72 3.15 2.72; H13 4.41 2.31 2.74; H14 3.41 3.42 3.75; H15 4.22 4.01 2.25; C16 1.60 3.98 1.90; H17 2.22 4.89 1.99; H18 0.15 3.63 1.03; H19 0.96 3.94 2.80; Si(s) 1.91 0.64 -0.63; Ni(s) 0.24 -1.14 -0.62; Ni(s) 3.31 2.36 0.04; Ni(s) 0.78 4.61 0.11"}}, "run_times": ["a search for a fragment's poses with the learned potential PET-MAD (91 atoms): 807 s on 16 vCPUs (Intel Xeon).", "a search for a step's saddles with the learned potential PET-MAD (91 atoms): 776 s on 16 vCPUs (AMD EPYC).", "rev-vdW-DF2 search for a saddle and its ends in our DFT code, with the learned potential PET-MAD choosing the steps (91 atoms): 1,039 s on 16 vCPUs (Intel Xeon).", "rev-vdW-DF2 relaxation of a slab in our DFT code (72 atoms): 23 s on 16 vCPUs (AMD EPYC).", "rev-vdW-DF2 single point on a slab in our DFT code, with a search for lower electronic states, 3 runs (72 to 91 atoms): 17 to 562 s each on 16 vCPUs (AMD EPYC, Intel Xeon).", "r²SCAN+rVV10 single point on a slab in our DFT code, with a search for lower electronic states, 2 runs (72 to 91 atoms): 100 to 127 s each on 16 vCPUs (AMD EPYC).", "optB88-vdW single point on a slab in our DFT code, with a search for lower electronic states, 2 runs (72 to 91 atoms): 37 to 117 s each on 16 vCPUs (AMD EPYC, Intel Xeon).", "RPBE single point on a slab in our DFT code, with a search for lower electronic states, 2 runs (72 to 91 atoms): 30 to 39 s each on 16 vCPUs (AMD EPYC).", "searches for saddles and their ends with a learned potential, and not DFT (91 atoms): 20 s on one shared H100.", "rev-vdW-DF2 force constants of an adsorbate by finite differences in our DFT code, 4 runs (91 atoms): 397 to 1,124 s each on 16 vCPUs (AMD EPYC, Intel Xeon)."]}